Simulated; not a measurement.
{"material": "amorphous La₀.₈Sc₀.₂O₁.₅ on GaN", "family": "amorphous insulators on GaN and silicon carbide", "design": {"channel": "GaN", "host": "La", "guest": "Sc", "share": 0.2, "nitrogen": 0}, "what": "one periodic stack of amorphous La₀.₈Sc₀.₂O₁.₅ and GaN(0001), with two interfaces", "formula": "Ga120La32Sc8H18N120O69", "method": "Quenched from the melt with the learned potential PET-MAD, and partly relaxed in r²SCAN with the channel's inner planes held. The barriers use this stack's line-up, HSE06 edges for the channel, and dielectric-dependent PBE0 edges for the vibrating glass. The channel is two mirrored halves, whose backs are capped with hydrogen and face each other across a gap.", "check_against_measurements": {"summary": "Barriers for holes were compared with 18 photoemission values from three groups, mostly of simple oxides on GaN. A change of insulator within one group's values was 0.63 eV off, against 1.03 eV for predicting no change, but among the metal oxides alone it was hardly better than predicting no change. Barriers for electrons failed the same check (1.6 eV off, no better than no change), and oxynitrides, the interface's own dipole and the other properties are unchecked.", "properties": {"barrier for holes": {"bar": "missed, with an error in a change of 0.63 eV, where 0.5 was allowed and predicting no change gives 1.03", "least_change_taken_as_resolved": "0.65 eV"}}, "failed": {"barrier for electrons": "an error in a change of 1.63 eV, against a bar of 0.50 and 1.60 for predicting no change"}}, "known_limit": "Against 12 measured cases on GaN and SiC, ten of this method's conduction edges were within about 0.8 eV, as often high as low. MgO's was about 3 eV too low, and that of an oxide of Al and Ti 1.5 eV too high. So a change in the barrier for electrons between insulators was no better than predicting none.", "caveats": ["By our own rule, a cell is partly crystallised if its cations' strongest Bragg peak is over half a perfect crystal's. Glassy ones have 0.15 to 0.4 of it, and some lie between.", "The hybrid's gaps of these glasses can miss those of real films by about 2 eV either way. Silica's is 9.9 eV against a measured 8.9 (Afanas'ev and Stesmans, 2000), and MgO's barriers on GaN are 2.3 eV for holes and 0.1 for electrons, against a measured 1.2 and 2.8 (Supardan and colleagues, 2019)."], "against_photoemission": "This very pair wasn't compared. In the check's La₂O₃ on GaN, the barrier for holes is 0.97 eV below one group's measured value. This design may miss by another amount.", "quench_ps": 13.8, "partly_crystallised": false, "strongest_bragg_peak_of_the_cations": 0.311, "barriers_ev": {"electrons": 2.076, "holes": 0.095}, "r2scan_gap_at_one_k_point_ev": 1.98, "largest_force_left_ev_angstrom": 0.208, "structure_from_learned_potential": {"lattice_angstrom": [[9.567, 5.524, 0.0], [-9.567, 5.524, 0.0], [0.0, 0.0, 47.947]], "sites_fractional": [["Ga", 0.0153, 0.5018, 0.5843], ["Ga", 0.164, 0.8331, 0.5873], ["Ga", 0.0081, 0.0182, 0.5858], ["Ga", 0.1475, 0.3108, 0.5853], ["Ga", 0.328, 0.656, 0.5748], ["Ga", 0.3332, 0.1602, 0.5857], ["Ga", 0.4907, 0.4844, 0.5886], ["Ga", 0.661, 0.822, 0.5872], ["Ga", 0.4948, 0.9904, 0.5838], ["Ga", 0.6731, 0.3316, 0.585], ["Ga", 0.8273, 0.6631, 0.5895], ["Ga", 0.8283, 0.1619, 0.5771], ["N", 0.1687, 0.672, 0.5696], ["N", 0.3302, 0.9934, 0.5716], ["N", 0.1747, 0.1661, 0.5694], ["N", 0.3215, 0.4837, 0.5729], ["N", 0.4993, 0.8244, 0.5709], ["N", 0.5027, 0.3276, 0.5728], ["N", 0.6581, 0.6555, 0.5735], ["N", 0.8283, 0.9926, 0.5728], ["N", 0.6606, 0.1585, 0.5703], ["N", 0.8428, 0.503, 0.5733], ["N", 0.9957, 0.8379, 0.5755], ["N", 0.9956, 0.3277, 0.5701], ["Ga", 0.1646, 0.6683, 0.5293], ["Ga", 0.3319, 0.9992, 0.5311], ["Ga", 0.1681, 0.1661, 0.5299], ["Ga", 0.333, 0.4946, 0.5304], ["Ga", 0.5027, 0.8349, 0.5298], ["Ga", 0.4999, 0.3323, 0.5318], ["Ga", 0.6657, 0.6643, 0.5323], ["Ga", 0.833, 0.9967, 0.5304], ["Ga", 0.6644, 0.1664, 0.5296], ["Ga", 0.8344, 0.5013, 0.5319], ["Ga", 0.9991, 0.8334, 0.5327], ["Ga", 0.0014, 0.3347, 0.5294], ["N", 0.0, 0.5, 0.5177], ["N", 0.1667, 0.8333, 0.5177], ["N", 0.0, 0.0, 0.5177], ["N", 0.1667, 0.3333, 0.5177], ["N", 0.3333, 0.6667, 0.5177], ["N", 0.3333, 0.1667, 0.5177], ["N", 0.5, 0.5, 0.5177], ["N", 0.6667, 0.8333, 0.5177], ["N", 0.5, 0.0, 0.5177], ["N", 0.6667, 0.3333, 0.5177], ["N", 0.8333, 0.6667, 0.5177], ["N", 0.8333, 0.1667, 0.5177], ["Ga", 0.0, 0.5, 0.4768], ["Ga", 0.1667, 0.8333, 0.4768], ["Ga", 0.0, 0.0, 0.4768], ["Ga", 0.1667, 0.3333, 0.4768], ["Ga", 0.3333, 0.6667, 0.4768], ["Ga", 0.3333, 0.1667, 0.4768], ["Ga", 0.5, 0.5, 0.4768], ["Ga", 0.6667, 0.8333, 0.4768], ["Ga", 0.5, 0.0, 0.4768], ["Ga", 0.6667, 0.3333, 0.4768], ["Ga", 0.8333, 0.6667, 0.4768], ["Ga", 0.8333, 0.1667, 0.4768], ["N", 0.1667, 0.6667, 0.4635], ["N", 0.3333, 1.0, 0.4635], ["N", 0.1667, 0.1667, 0.4635], ["N", 0.3333, 0.5, 0.4635], ["N", 0.5, 0.8333, 0.4635], ["N", 0.5, 0.3333, 0.4635], ["N", 0.6667, 0.6667, 0.4635], ["N", 0.8333, 1.0, 0.4635], ["N", 0.6667, 0.1667, 0.4635], ["N", 0.8333, 0.5, 0.4635], ["N", 0.0, 0.8333, 0.4635], ["N", 1.0, 0.3333, 0.4635], ["Ga", 0.1667, 0.6667, 0.4227], ["Ga", 0.3333, 1.0, 0.4227], ["Ga", 0.1667, 0.1667, 0.4227], ["Ga", 0.3333, 0.5, 0.4227], ["Ga", 0.5, 0.8333, 0.4227], ["Ga", 0.5, 0.3333, 0.4227], ["Ga", 0.6667, 0.6667, 0.4227], ["Ga", 0.8333, 1.0, 0.4227], ["Ga", 0.6667, 0.1667, 0.4227], ["Ga", 0.8333, 0.5, 0.4227], ["Ga", 0.0, 0.8333, 0.4227], ["Ga", 1.0, 0.3333, 0.4227], ["N", 0.0, 0.5, 0.4093], ["N", 0.1667, 0.8333, 0.4093], ["N", 0.0, 0.0, 0.4093], ["N", 0.1667, 0.3333, 0.4093], ["N", 0.3333, 0.6667, 0.4093], ["N", 0.3333, 0.1667, 0.4093], ["N", 0.5, 0.5, 0.4093], ["N", 0.6667, 0.8333, 0.4093], ["N", 0.5, 0.0, 0.4093], ["N", 0.6667, 0.3333, 0.4093], ["N", 0.8333, 0.6667, 0.4093], ["N", 0.8333, 0.1667, 0.4093], ["Ga", 0.0, 0.5, 0.3685], ["Ga", 0.1667, 0.8333, 0.3685], ["Ga", 0.0, 0.0, 0.3685], ["Ga", 0.1667, 0.3333, 0.3685], ["Ga", 0.3333, 0.6667, 0.3685], ["Ga", 0.3333, 0.1667, 0.3685], ["Ga", 0.5, 0.5, 0.3685], ["Ga", 0.6667, 0.8333, 0.3685], ["Ga", 0.5, 0.0, 0.3685], ["Ga", 0.6667, 0.3333, 0.3685], ["Ga", 0.8333, 0.6667, 0.3685], ["Ga", 0.8333, 0.1667, 0.3685], ["N", 0.1667, 0.6667, 0.3552], ["N", 0.3333, 1.0, 0.3552], ["N", 0.1667, 0.1667, 0.3552], ["N", 0.3333, 0.5, 0.3552], ["N", 0.5, 0.8333, 0.3552], ["N", 0.5, 0.3333, 0.3552], ["N", 0.6667, 0.6667, 0.3552], ["N", 0.8333, 1.0, 0.3552], ["N", 0.6667, 0.1667, 0.3552], ["N", 0.8333, 0.5, 0.3552], ["N", 0.0, 0.8333, 0.3552], ["N", 1.0, 0.3333, 0.3552], ["H", 0.3333, 1.0, 0.3339], ["H", 0.1667, 0.1667, 0.3339], ["H", 0.3333, 0.5, 0.3339], ["H", 0.5, 0.8333, 0.3339], ["H", 0.6667, 0.6667, 0.3339], ["H", 0.6667, 0.1667, 0.3339], ["H", 0.8333, 0.5, 0.3339], ["H", 0.0, 0.8333, 0.3339], ["H", 1.0, 0.3333, 0.3339], ["Ga", 0.0027, 0.5037, 0.9976], ["Ga", 0.156, 0.8299, 0.9989], ["Ga", 0.0038, 0.0038, 0.0096], ["Ga", 0.1728, 0.3369, 0.9949], ["Ga", 0.3307, 0.6692, 0.9992], ["Ga", 0.3374, 0.1654, 0.9996], ["Ga", 0.506, 0.5065, 1.0], ["Ga", 0.6829, 0.8398, 0.0012], ["Ga", 0.5077, 0.9976, 0.9975], ["Ga", 0.6636, 0.3302, 0.9974], ["Ga", 0.8324, 0.6673, 0.0105], ["Ga", 0.8367, 0.1745, 0.0078], ["N", 0.1637, 0.6684, 0.0133], ["N", 0.335, 0.9944, 0.0118], ["N", 0.1714, 0.1711, 0.013], ["N", 0.3341, 0.5016, 0.0121], ["N", 0.5082, 0.8327, 0.0124], ["N", 0.5019, 0.3353, 0.0129], ["N", 0.6681, 0.6701, 0.0161], ["N", 0.8393, 0.0094, 0.0161], ["N", 0.6665, 0.1677, 0.0135], ["N", 0.8329, 0.4988, 0.0131], ["N", 0.998, 0.8351, 0.0168], ["N", 0.0071, 0.3389, 0.0122], ["Ga", 0.1667, 0.6671, 0.0537], ["Ga", 0.3339, 0.999, 0.0531], ["Ga", 0.1711, 0.1714, 0.0547], ["Ga", 0.3334, 0.5006, 0.0531], ["Ga", 0.4999, 0.833, 0.0534], ["Ga", 0.5007, 0.334, 0.0536], ["Ga", 0.6638, 0.6663, 0.0563], ["Ga", 0.8318, 0.9996, 0.0569], ["Ga", 0.6637, 0.1662, 0.0548], ["Ga", 0.8332, 0.4961, 0.0547], ["Ga", 0.0023, 0.8335, 0.0574], ["Ga", 0.0043, 0.3368, 0.0542], ["N", 0.0, 0.5, 0.0675], ["N", 0.1667, 0.8333, 0.0675], ["N", 0.0, 0.0, 0.0675], ["N", 0.1667, 0.3333, 0.0675], ["N", 0.3333, 0.6667, 0.0675], ["N", 0.3333, 0.1667, 0.0675], ["N", 0.5, 0.5, 0.0675], ["N", 0.6667, 0.8333, 0.0675], ["N", 0.5, 0.0, 0.0675], ["N", 0.6667, 0.3333, 0.0675], ["N", 0.8333, 0.6667, 0.0675], ["N", 0.8333, 0.1667, 0.0675], ["Ga", 0.0, 0.5, 0.1083], ["Ga", 0.1667, 0.8333, 0.1083], ["Ga", 0.0, 0.0, 0.1083], ["Ga", 0.1667, 0.3333, 0.1083], ["Ga", 0.3333, 0.6667, 0.1083], ["Ga", 0.3333, 0.1667, 0.1083], ["Ga", 0.5, 0.5, 0.1083], ["Ga", 0.6667, 0.8333, 0.1083], ["Ga", 0.5, 0.0, 0.1083], ["Ga", 0.6667, 0.3333, 0.1083], ["Ga", 0.8333, 0.6667, 0.1083], ["Ga", 0.8333, 0.1667, 0.1083], ["N", 0.1667, 0.6667, 0.1217], ["N", 0.3333, 1.0, 0.1217], ["N", 0.1667, 0.1667, 0.1217], ["N", 0.3333, 0.5, 0.1217], ["N", 0.5, 0.8333, 0.1217], ["N", 0.5, 0.3333, 0.1217], ["N", 0.6667, 0.6667, 0.1217], ["N", 0.8333, 1.0, 0.1217], ["N", 0.6667, 0.1667, 0.1217], ["N", 0.8333, 0.5, 0.1217], ["N", 0.0, 0.8333, 0.1217], ["N", 1.0, 0.3333, 0.1217], ["Ga", 0.1667, 0.6667, 0.1625], ["Ga", 0.3333, 1.0, 0.1625], ["Ga", 0.1667, 0.1667, 0.1625], ["Ga", 0.3333, 0.5, 0.1625], ["Ga", 0.5, 0.8333, 0.1625], ["Ga", 0.5, 0.3333, 0.1625], ["Ga", 0.6667, 0.6667, 0.1625], ["Ga", 0.8333, 1.0, 0.1625], ["Ga", 0.6667, 0.1667, 0.1625], ["Ga", 0.8333, 0.5, 0.1625], ["Ga", 0.0, 0.8333, 0.1625], ["Ga", 1.0, 0.3333, 0.1625], ["N", 0.0, 0.5, 0.1759], ["N", 0.1667, 0.8333, 0.1759], ["N", 0.0, 0.0, 0.1759], ["N", 0.1667, 0.3333, 0.1759], ["N", 0.3333, 0.6667, 0.1759], ["N", 0.3333, 0.1667, 0.1759], ["N", 0.5, 0.5, 0.1759], ["N", 0.6667, 0.8333, 0.1759], ["N", 0.5, 0.0, 0.1759], ["N", 0.6667, 0.3333, 0.1759], ["N", 0.8333, 0.6667, 0.1759], ["N", 0.8333, 0.1667, 0.1759], ["Ga", 0.0, 0.5, 0.2167], ["Ga", 0.1667, 0.8333, 0.2167], ["Ga", 0.0, 0.0, 0.2167], ["Ga", 0.1667, 0.3333, 0.2167], ["Ga", 0.3333, 0.6667, 0.2167], ["Ga", 0.3333, 0.1667, 0.2167], ["Ga", 0.5, 0.5, 0.2167], ["Ga", 0.6667, 0.8333, 0.2167], ["Ga", 0.5, 0.0, 0.2167], ["Ga", 0.6667, 0.3333, 0.2167], ["Ga", 0.8333, 0.6667, 0.2167], ["Ga", 0.8333, 0.1667, 0.2167], ["N", 0.1667, 0.6667, 0.23], ["N", 0.3333, 1.0, 0.23], ["N", 0.1667, 0.1667, 0.23], ["N", 0.3333, 0.5, 0.23], ["N", 0.5, 0.8333, 0.23], ["N", 0.5, 0.3333, 0.23], ["N", 0.6667, 0.6667, 0.23], ["N", 0.8333, 1.0, 0.23], ["N", 0.6667, 0.1667, 0.23], ["N", 0.8333, 0.5, 0.23], ["N", 0.0, 0.8333, 0.23], ["N", 1.0, 0.3333, 0.23], ["H", 0.3333, 1.0, 0.2513], ["H", 0.1667, 0.1667, 0.2513], ["H", 0.3333, 0.5, 0.2513], ["H", 0.5, 0.8333, 0.2513], ["H", 0.6667, 0.6667, 0.2513], ["H", 0.6667, 0.1667, 0.2513], ["H", 0.8333, 0.5, 0.2513], ["H", 0.0, 0.8333, 0.2513], ["H", 1.0, 0.3333, 0.2513], ["Sc", 0.2373, 0.269, 0.7551], ["O", 0.6953, 0.1144, 0.7865], ["O", 0.7998, 0.6355, 0.6272], ["La", 0.5192, 0.1458, 0.6491], ["O", 0.2632, 0.898, 0.8505], ["O", 0.4892, 0.9649, 0.6213], ["O", 0.7263, 0.57, 0.7872], ["O", 0.3902, 0.5592, 0.9152], ["O", 0.2087, 0.6624, 0.8032], ["O", 0.4236, 0.6715, 0.7293], ["Sc", 0.3821, 0.5046, 0.8733], ["La", 0.7526, 0.2272, 0.8301], ["O", 0.8118, 0.1145, 0.7219], ["O", 0.977, 0.3651, 0.6798], ["La", 0.7465, 0.8772, 0.8723], ["O", 0.9787, 0.2012, 0.8293], ["La", 0.9604, 0.597, 0.7655], ["La", 0.2301, 0.2508, 0.6527], ["O", 0.3054, 0.1336, 0.6234], ["O", 0.4625, 0.3641, 0.7562], ["O", 0.9713, 0.6662, 0.6795], ["O", 0.4455, 0.4484, 0.6258], ["La", 0.0622, 0.8047, 0.8871], ["O", 0.1772, 0.3315, 0.9573], ["La", 0.6039, 0.6268, 0.6565], ["La", 0.4821, 0.2923, 0.7111], ["O", 0.6069, 0.9186, 0.9059], ["O", 0.7586, 0.2969, 0.8768], ["O", 0.0248, 0.1128, 0.759], ["La", 0.5393, 0.7534, 0.9413], ["O", 0.9593, 0.6523, 0.8474], ["O", 0.8079, 0.8482, 0.8257], ["La", 0.0464, 0.0311, 0.8057], ["O", 0.6759, 0.3325, 0.9599], ["O", 0.6435, 0.4492, 0.9094], ["La", 0.6239, 0.8714, 0.7985], ["O", 0.1892, 0.4015, 0.7722], ["O", 0.902, 0.0963, 0.9051], ["La", 0.3653, 0.149, 0.8619], ["O", 0.1451, 0.6015, 0.7425], ["La", 0.8073, 0.5625, 0.9432], ["O", 0.5251, 0.2156, 0.8218], ["La", 0.2103, 0.5044, 0.7045], ["O", 0.9358, 0.5747, 0.9057], ["Sc", 0.818, 0.6731, 0.8213], ["Sc", 0.7699, 0.4826, 0.8774], ["La", 0.4272, 0.8531, 0.8722], ["O", 0.3235, 0.3026, 0.889], ["O", 0.6394, 0.9889, 0.8447], ["La", 0.1545, 0.5376, 0.9254], ["O", 0.2687, 0.1444, 0.7855], ["O", 0.5279, 0.1208, 0.7291], ["La", 0.9777, 0.9912, 0.9375], ["O", 0.161, 0.0102, 0.9127], ["O", 0.3325, 0.1575, 0.9621], ["La", 0.3345, 0.737, 0.6394], ["O", 0.5144, 0.7028, 0.862], ["O", 0.0176, 0.0276, 0.6727], ["O", 0.1596, 0.8016, 0.6252], ["O", 0.7031, 0.3643, 0.6802], ["O", 0.6689, 0.0884, 0.674], ["La", 0.6092, 0.627, 0.7467], ["La", 0.1513, 0.4397, 0.8184], ["La", 0.4981, 0.4147, 0.8067], ["O", 0.4747, 0.6335, 0.7876], ["Sc", 0.3208, 0.662, 0.7657], ["O", 0.1817, 0.4668, 0.8734], ["O", 0.7168, 0.8666, 0.7546], ["O", 0.0187, 0.7999, 0.7982], ["O", 0.9885, 0.5057, 0.9603], ["O", 0.6686, 0.5242, 0.8461], ["La", 0.8996, 0.9501, 0.7222], ["O", 0.702, 0.3067, 0.6214], ["La", 0.3137, 0.9554, 0.9396], ["O", 0.656, 0.8217, 0.6257], ["La", 0.4651, 0.0938, 0.7755], ["O", 0.5364, 0.9989, 0.9598], ["O", 0.2437, 0.7663, 0.9071], ["La", 0.9004, 0.4931, 0.6444], ["O", 0.555, 0.5483, 0.9634], ["Sc", 0.1329, 0.7599, 0.8236], ["O", 0.363, 0.5806, 0.667], ["O", 0.2564, 0.316, 0.7135], ["La", 0.8122, 0.018, 0.6534], ["La", 0.5502, 0.9196, 0.7146], ["O", 0.3216, 0.6893, 0.9615], ["O", 0.8655, 0.7082, 0.7339], ["La", 0.9038, 0.2457, 0.7621], ["La", 0.4093, 0.357, 0.934], ["O", 0.3211, 0.3821, 0.8363], ["O", 0.7613, 0.8632, 0.9664], ["O", 0.3334, 0.1455, 0.6773], ["O", 0.1216, 0.0487, 0.8526], ["Sc", 0.8169, 0.5553, 0.7055], ["O", 0.0941, 0.838, 0.9639], ["O", 0.9267, 0.4065, 0.7977], ["O", 0.7076, 0.8525, 0.6877], ["O", 0.4664, 0.0751, 0.8984], ["La", 0.6848, 0.158, 0.917], ["La", 0.0831, 0.2147, 0.8736], ["O", 0.6231, 0.5376, 0.7015], ["O", 0.8593, 0.8035, 0.9079], ["O", 0.0435, 0.1667, 0.615], ["O", 0.8357, 0.4115, 0.732], ["Sc", 0.7958, 0.2632, 0.6988], ["La", 0.1407, 0.8942, 0.6664], ["O", 0.3367, 0.8562, 0.6765], ["O", 0.4357, 0.8739, 0.7697], ["O", 0.0905, 0.5091, 0.6192]]}, "structure_after_r2scan": {"lattice_angstrom": [[9.567, 5.524, 0.0], [-9.567, 5.524, 0.0], [0.0, 0.0, 47.947]], "sites_fractional": [["Ga", 0.0132, 0.4995, 0.5804], ["Ga", 0.1651, 0.8324, 0.5868], ["Ga", 0.9973, 0.0167, 0.5844], ["Ga", 0.1452, 0.3298, 0.5867], ["Ga", 0.3066, 0.6403, 0.5812], ["Ga", 0.3248, 0.1587, 0.5876], ["Ga", 0.4925, 0.4836, 0.5884], ["Ga", 0.6543, 0.8215, 0.5868], ["Ga", 0.4979, 0.997, 0.584], ["Ga", 0.6812, 0.3327, 0.5847], ["Ga", 0.8282, 0.667, 0.588], ["Ga", 0.8391, 0.161, 0.5828], ["N", 0.1639, 0.6741, 0.5682], ["N", 0.3297, 0.9971, 0.5721], ["N", 0.1684, 0.1728, 0.5717], ["N", 0.3282, 0.4851, 0.572], ["N", 0.4848, 0.8178, 0.5733], ["N", 0.503, 0.3233, 0.5739], ["N", 0.6572, 0.6565, 0.5733], ["N", 0.8188, 0.985, 0.5708], ["N", 0.6694, 0.1595, 0.571], ["N", 0.8433, 0.5075, 0.5721], ["N", 0.9978, 0.8408, 0.575], ["N", 0.9908, 0.3274, 0.568], ["Ga", 0.1669, 0.6691, 0.529], ["Ga", 0.3322, 0.9998, 0.5317], ["Ga", 0.1679, 0.1681, 0.5314], ["Ga", 0.3334, 0.4967, 0.5312], ["Ga", 0.4987, 0.8315, 0.5317], ["Ga", 0.4999, 0.3316, 0.5325], ["Ga", 0.6651, 0.6649, 0.5324], ["Ga", 0.8313, 0.9975, 0.5305], ["Ga", 0.6673, 0.1661, 0.5308], ["Ga", 0.8347, 0.502, 0.5314], ["Ga", 0.9997, 0.8342, 0.5327], ["Ga", 0.9996, 0.3322, 0.5289], ["N", 0.0, 0.5, 0.5177], ["N", 0.1667, 0.8333, 0.5177], ["N", 0.0, 0.0, 0.5177], ["N", 0.1667, 0.3333, 0.5177], ["N", 0.3333, 0.6667, 0.5177], ["N", 0.3333, 0.1667, 0.5177], ["N", 0.5, 0.5, 0.5177], ["N", 0.6667, 0.8333, 0.5177], ["N", 0.5, 0.0, 0.5177], ["N", 0.6667, 0.3333, 0.5177], ["N", 0.8333, 0.6667, 0.5177], ["N", 0.8333, 0.1667, 0.5177], ["Ga", 0.0, 0.5, 0.4768], ["Ga", 0.1667, 0.8333, 0.4768], ["Ga", 0.0, 0.0, 0.4768], ["Ga", 0.1667, 0.3333, 0.4768], ["Ga", 0.3333, 0.6667, 0.4768], ["Ga", 0.3333, 0.1667, 0.4768], ["Ga", 0.5, 0.5, 0.4768], ["Ga", 0.6667, 0.8333, 0.4768], ["Ga", 0.5, 0.0, 0.4768], ["Ga", 0.6667, 0.3333, 0.4768], ["Ga", 0.8333, 0.6667, 0.4768], ["Ga", 0.8333, 0.1667, 0.4768], ["N", 0.1667, 0.6667, 0.4635], ["N", 0.3333, 1.0, 0.4635], ["N", 0.1667, 0.1667, 0.4635], ["N", 0.3333, 0.5, 0.4635], ["N", 0.5, 0.8333, 0.4635], ["N", 0.5, 0.3333, 0.4635], ["N", 0.6667, 0.6667, 0.4635], ["N", 0.8333, 1.0, 0.4635], ["N", 0.6667, 0.1667, 0.4635], ["N", 0.8333, 0.5, 0.4635], ["N", 0.0, 0.8333, 0.4635], ["N", 1.0, 0.3333, 0.4635], ["Ga", 0.1667, 0.6667, 0.4227], ["Ga", 0.3333, 1.0, 0.4227], ["Ga", 0.1667, 0.1667, 0.4227], ["Ga", 0.3333, 0.5, 0.4227], ["Ga", 0.5, 0.8333, 0.4227], ["Ga", 0.5, 0.3333, 0.4227], ["Ga", 0.6667, 0.6667, 0.4227], ["Ga", 0.8333, 1.0, 0.4227], ["Ga", 0.6667, 0.1667, 0.4227], ["Ga", 0.8333, 0.5, 0.4227], ["Ga", 0.0, 0.8333, 0.4227], ["Ga", 1.0, 0.3333, 0.4227], ["N", 0.0, 0.5, 0.4093], ["N", 0.1667, 0.8333, 0.4093], ["N", 0.0, 0.0, 0.4093], ["N", 0.1667, 0.3333, 0.4093], ["N", 0.3333, 0.6667, 0.4093], ["N", 0.3333, 0.1667, 0.4093], ["N", 0.5, 0.5, 0.4093], ["N", 0.6667, 0.8333, 0.4093], ["N", 0.5, 0.0, 0.4093], ["N", 0.6667, 0.3333, 0.4093], ["N", 0.8333, 0.6667, 0.4093], ["N", 0.8333, 0.1667, 0.4093], ["Ga", 0.0, 0.5, 0.3685], ["Ga", 0.1667, 0.8333, 0.3685], ["Ga", 0.0, 0.0, 0.3685], ["Ga", 0.1667, 0.3333, 0.3685], ["Ga", 0.3333, 0.6667, 0.3685], ["Ga", 0.3333, 0.1667, 0.3685], ["Ga", 0.5, 0.5, 0.3685], ["Ga", 0.6667, 0.8333, 0.3685], ["Ga", 0.5, 0.0, 0.3685], ["Ga", 0.6667, 0.3333, 0.3685], ["Ga", 0.8333, 0.6667, 0.3685], ["Ga", 0.8333, 0.1667, 0.3685], ["N", 0.1667, 0.6667, 0.3552], ["N", 0.3333, 1.0, 0.3552], ["N", 0.1667, 0.1667, 0.3552], ["N", 0.3333, 0.5, 0.3552], ["N", 0.5, 0.8333, 0.3552], ["N", 0.5, 0.3333, 0.3552], ["N", 0.6667, 0.6667, 0.3552], ["N", 0.8333, 1.0, 0.3552], ["N", 0.6667, 0.1667, 0.3552], ["N", 0.8333, 0.5, 0.3552], ["N", 0.0, 0.8333, 0.3552], ["N", 1.0, 0.3333, 0.3552], ["H", 0.3333, 1.0, 0.3339], ["H", 0.1667, 0.1667, 0.3339], ["H", 0.3333, 0.5, 0.3339], ["H", 0.5, 0.8333, 0.3339], ["H", 0.6667, 0.6667, 0.3339], ["H", 0.6667, 0.1667, 0.3339], ["H", 0.8333, 0.5, 0.3339], ["H", 0.0, 0.8333, 0.3339], ["H", 1.0, 0.3333, 0.3339], ["Ga", 0.0035, 0.5071, 0.9965], ["Ga", 0.1606, 0.834, 0.9984], ["Ga", 0.0043, 0.0004, 0.0072], ["Ga", 0.1696, 0.333, 0.995], ["Ga", 0.3306, 0.6703, 0.9982], ["Ga", 0.3411, 0.1713, 0.9997], ["Ga", 0.5062, 0.5086, 0.9993], ["Ga", 0.6839, 0.8411, 0.0004], ["Ga", 0.5078, 0.9991, 0.9973], ["Ga", 0.6653, 0.3328, 0.9959], ["Ga", 0.8328, 0.6673, 0.0101], ["Ga", 0.8367, 0.1748, 0.0069], ["N", 0.1654, 0.6709, 0.013], ["N", 0.3375, 0.9988, 0.0119], ["N", 0.1711, 0.169, 0.0132], ["N", 0.3323, 0.501, 0.0116], ["N", 0.509, 0.8335, 0.0121], ["N", 0.5067, 0.3406, 0.0132], ["N", 0.6693, 0.6722, 0.0158], ["N", 0.842, 0.0107, 0.0157], ["N", 0.6675, 0.1699, 0.0132], ["N", 0.8337, 0.4992, 0.0129], ["N", 0.9992, 0.834, 0.0166], ["N", 0.0065, 0.3409, 0.0118], ["Ga", 0.1668, 0.6675, 0.0532], ["Ga", 0.3342, 0.9996, 0.0528], ["Ga", 0.1701, 0.1701, 0.0542], ["Ga", 0.3329, 0.5005, 0.0525], ["Ga", 0.5001, 0.8331, 0.0529], ["Ga", 0.5017, 0.335, 0.0533], ["Ga", 0.6639, 0.6666, 0.0558], ["Ga", 0.8327, 0.0, 0.0562], ["Ga", 0.6637, 0.1667, 0.0542], ["Ga", 0.8332, 0.496, 0.0541], ["Ga", 0.0024, 0.8339, 0.0568], ["Ga", 0.0042, 0.3371, 0.0536], ["N", 0.0, 0.5, 0.0675], ["N", 0.1667, 0.8333, 0.0675], ["N", 0.0, 0.0, 0.0675], ["N", 0.1667, 0.3333, 0.0675], ["N", 0.3333, 0.6667, 0.0675], ["N", 0.3333, 0.1667, 0.0675], ["N", 0.5, 0.5, 0.0675], ["N", 0.6667, 0.8333, 0.0675], ["N", 0.5, 0.0, 0.0675], ["N", 0.6667, 0.3333, 0.0675], ["N", 0.8333, 0.6667, 0.0675], ["N", 0.8333, 0.1667, 0.0675], ["Ga", 0.0, 0.5, 0.1083], ["Ga", 0.1667, 0.8333, 0.1083], ["Ga", 0.0, 0.0, 0.1083], ["Ga", 0.1667, 0.3333, 0.1083], ["Ga", 0.3333, 0.6667, 0.1083], ["Ga", 0.3333, 0.1667, 0.1083], ["Ga", 0.5, 0.5, 0.1083], ["Ga", 0.6667, 0.8333, 0.1083], ["Ga", 0.5, 0.0, 0.1083], ["Ga", 0.6667, 0.3333, 0.1083], ["Ga", 0.8333, 0.6667, 0.1083], ["Ga", 0.8333, 0.1667, 0.1083], ["N", 0.1667, 0.6667, 0.1217], ["N", 0.3333, 1.0, 0.1217], ["N", 0.1667, 0.1667, 0.1217], ["N", 0.3333, 0.5, 0.1217], ["N", 0.5, 0.8333, 0.1217], ["N", 0.5, 0.3333, 0.1217], ["N", 0.6667, 0.6667, 0.1217], ["N", 0.8333, 1.0, 0.1217], ["N", 0.6667, 0.1667, 0.1217], ["N", 0.8333, 0.5, 0.1217], ["N", 0.0, 0.8333, 0.1217], ["N", 1.0, 0.3333, 0.1217], ["Ga", 0.1667, 0.6667, 0.1625], ["Ga", 0.3333, 1.0, 0.1625], ["Ga", 0.1667, 0.1667, 0.1625], ["Ga", 0.3333, 0.5, 0.1625], ["Ga", 0.5, 0.8333, 0.1625], ["Ga", 0.5, 0.3333, 0.1625], ["Ga", 0.6667, 0.6667, 0.1625], ["Ga", 0.8333, 1.0, 0.1625], ["Ga", 0.6667, 0.1667, 0.1625], ["Ga", 0.8333, 0.5, 0.1625], ["Ga", 0.0, 0.8333, 0.1625], ["Ga", 1.0, 0.3333, 0.1625], ["N", 0.0, 0.5, 0.1759], ["N", 0.1667, 0.8333, 0.1759], ["N", 0.0, 0.0, 0.1759], ["N", 0.1667, 0.3333, 0.1759], ["N", 0.3333, 0.6667, 0.1759], ["N", 0.3333, 0.1667, 0.1759], ["N", 0.5, 0.5, 0.1759], ["N", 0.6667, 0.8333, 0.1759], ["N", 0.5, 0.0, 0.1759], ["N", 0.6667, 0.3333, 0.1759], ["N", 0.8333, 0.6667, 0.1759], ["N", 0.8333, 0.1667, 0.1759], ["Ga", 0.0, 0.5, 0.2167], ["Ga", 0.1667, 0.8333, 0.2167], ["Ga", 0.0, 0.0, 0.2167], ["Ga", 0.1667, 0.3333, 0.2167], ["Ga", 0.3333, 0.6667, 0.2167], ["Ga", 0.3333, 0.1667, 0.2167], ["Ga", 0.5, 0.5, 0.2167], ["Ga", 0.6667, 0.8333, 0.2167], ["Ga", 0.5, 0.0, 0.2167], ["Ga", 0.6667, 0.3333, 0.2167], ["Ga", 0.8333, 0.6667, 0.2167], ["Ga", 0.8333, 0.1667, 0.2167], ["N", 0.1667, 0.6667, 0.23], ["N", 0.3333, 1.0, 0.23], ["N", 0.1667, 0.1667, 0.23], ["N", 0.3333, 0.5, 0.23], ["N", 0.5, 0.8333, 0.23], ["N", 0.5, 0.3333, 0.23], ["N", 0.6667, 0.6667, 0.23], ["N", 0.8333, 1.0, 0.23], ["N", 0.6667, 0.1667, 0.23], ["N", 0.8333, 0.5, 0.23], ["N", 0.0, 0.8333, 0.23], ["N", 1.0, 0.3333, 0.23], ["H", 0.3333, 1.0, 0.2513], ["H", 0.1667, 0.1667, 0.2513], ["H", 0.3333, 0.5, 0.2513], ["H", 0.5, 0.8333, 0.2513], ["H", 0.6667, 0.6667, 0.2513], ["H", 0.6667, 0.1667, 0.2513], ["H", 0.8333, 0.5, 0.2513], ["H", 0.0, 0.8333, 0.2513], ["H", 1.0, 0.3333, 0.2513], ["Sc", 0.2479, 0.3028, 0.7536], ["O", 0.7034, 0.1452, 0.7865], ["O", 0.8089, 0.6478, 0.6257], ["La", 0.5531, 0.1958, 0.6483], ["O", 0.2738, 0.9347, 0.8482], ["O", 0.5119, 0.0058, 0.6217], ["O", 0.7375, 0.6069, 0.7858], ["O", 0.3869, 0.58, 0.9145], ["O", 0.2141, 0.6943, 0.8018], ["O", 0.4388, 0.7057, 0.7287], ["Sc", 0.3883, 0.5368, 0.872], ["La", 0.7633, 0.2643, 0.8292], ["O", 0.8448, 0.1601, 0.7189], ["O", 0.0079, 0.4133, 0.6762], ["La", 0.7542, 0.9136, 0.8707], ["O", 0.9891, 0.2336, 0.8279], ["La", 0.9771, 0.6335, 0.7647], ["La", 0.242, 0.2832, 0.6591], ["O", 0.2786, 0.1214, 0.6247], ["O", 0.4705, 0.4057, 0.7545], ["O", 0.9902, 0.7055, 0.676], ["O", 0.4642, 0.4506, 0.6262], ["La", 0.0708, 0.8543, 0.8865], ["O", 0.155, 0.2992, 0.958], ["La", 0.6203, 0.638, 0.6553], ["La", 0.5096, 0.3266, 0.7128], ["O", 0.611, 0.9464, 0.9057], ["O", 0.7696, 0.3384, 0.8763], ["O", 0.0387, 0.145, 0.7589], ["La", 0.5411, 0.7762, 0.9397], ["O", 0.9641, 0.6864, 0.8484], ["O", 0.8172, 0.8818, 0.8243], ["La", 0.0577, 0.0639, 0.8051], ["O", 0.6895, 0.3433, 0.9586], ["O", 0.6523, 0.4864, 0.9093], ["La", 0.6347, 0.9041, 0.798], ["O", 0.2004, 0.4405, 0.7685], ["O", 0.9062, 0.1476, 0.9053], ["La", 0.3779, 0.1852, 0.8594], ["O", 0.1649, 0.651, 0.7406], ["La", 0.8094, 0.5854, 0.9431], ["O", 0.5366, 0.2499, 0.8208], ["La", 0.2305, 0.5456, 0.7051], ["O", 0.9448, 0.6169, 0.9062], ["Sc", 0.8268, 0.7064, 0.8203], ["Sc", 0.7819, 0.5238, 0.8765], ["La", 0.4354, 0.8875, 0.8711], ["O", 0.3323, 0.335, 0.8869], ["O", 0.647, 0.0255, 0.8444], ["La", 0.1543, 0.5767, 0.9219], ["O", 0.2824, 0.1834, 0.7851], ["O", 0.5435, 0.1541, 0.7315], ["La", 0.9827, 0.0413, 0.9369], ["O", 0.1688, 0.0557, 0.9148], ["O", 0.362, 0.1892, 0.9628], ["La", 0.383, 0.7793, 0.6414], ["O", 0.5225, 0.7358, 0.8617], ["O", 0.0381, 0.0631, 0.6718], ["O", 0.1675, 0.7877, 0.6242], ["O", 0.7372, 0.4099, 0.6767], ["O", 0.6862, 0.1278, 0.674], ["La", 0.6277, 0.6669, 0.745], ["La", 0.162, 0.4722, 0.8163], ["La", 0.5074, 0.4514, 0.8048], ["O", 0.4851, 0.6656, 0.7871], ["Sc", 0.333, 0.6951, 0.7652], ["O", 0.1893, 0.504, 0.8711], ["O", 0.7271, 0.9098, 0.7524], ["O", 0.0287, 0.8306, 0.7983], ["O", 0.9934, 0.5221, 0.9594], ["O", 0.6764, 0.5566, 0.8451], ["La", 0.9229, 0.9867, 0.7209], ["O", 0.7468, 0.3313, 0.6198], ["La", 0.3247, 0.9886, 0.9391], ["O", 0.649, 0.8298, 0.6256], ["La", 0.4676, 0.1173, 0.777], ["O", 0.5353, 0.0038, 0.9599], ["O", 0.2499, 0.8017, 0.906], ["La", 0.9405, 0.5351, 0.6425], ["O", 0.5514, 0.5584, 0.9631], ["Sc", 0.1373, 0.7862, 0.824], ["O", 0.3793, 0.5962, 0.6659], ["O", 0.2602, 0.3389, 0.711], ["La", 0.8159, 0.0372, 0.6536], ["La", 0.5745, 0.9587, 0.7177], ["O", 0.3207, 0.6963, 0.9611], ["O", 0.8874, 0.7481, 0.7322], ["La", 0.9106, 0.272, 0.7616], ["La", 0.4047, 0.3743, 0.9322], ["O", 0.3285, 0.4144, 0.8351], ["O", 0.7639, 0.8722, 0.9657], ["O", 0.3663, 0.1913, 0.6771], ["O", 0.123, 0.0761, 0.8533], ["Sc", 0.8428, 0.5964, 0.7036], ["O", 0.1075, 0.8617, 0.9642], ["O", 0.9361, 0.4395, 0.7963], ["O", 0.7231, 0.8796, 0.6882], ["O", 0.4706, 0.109, 0.8972], ["La", 0.6955, 0.1915, 0.9153], ["La", 0.0905, 0.2487, 0.8724], ["O", 0.6437, 0.5672, 0.7012], ["O", 0.8722, 0.8539, 0.9055], ["O", 0.9794, 0.1594, 0.6111], ["O", 0.8578, 0.4491, 0.7292], ["Sc", 0.8283, 0.308, 0.6964], ["La", 0.1717, 0.9311, 0.6623], ["O", 0.355, 0.8856, 0.6768], ["O", 0.4505, 0.9048, 0.7691], ["O", 0.1471, 0.5055, 0.6094]]}, "definitions": "The barrier for holes is the channel's valence edge less the insulator's, and that for electrons is the insulator's conduction edge less the channel's. By our own rule, the glass's valence edge passes over one filled level for every 20 anions, which in oxides usually puts it 0.2 to 0.7 eV under the highest, and with nitrogen can put it further. Its conduction edge passes over up to as many empty levels that are spread over fewer than ten atoms.", "run_times": ["r²SCAN and HSE06 on the channel's crystal (4 atoms): 11 s on 16 vCPUs (Intel Xeon).", "melt, quench and vibrations of the glass with PET-MAD, 6 runs (100 atoms): 1,864 to 2,225 s each on 4 vCPUs (AMD EPYC).", "r²SCAN relaxation of the glass in the DFT code, 6 runs (100 atoms): 293 to 573 s each on 16 vCPUs (AMD EPYC, Intel Xeon).", "levels of the glass in the DFT code, once with HSE06 and twice with dielectric-dependent PBE0, 6 runs (100 atoms): 297 to 589 s each on 16 vCPUs (AMD EPYC, Intel Xeon).", "melt and quench of the insulator on the channel with PET-MAD, 10 runs (277 atoms): 613 to 1,543 s each on 16 vCPUs (AMD EPYC, Intel Xeon).", "r²SCAN relaxation of the stack in the DFT code, 10 runs (367 atoms): 450 to 1,700 s each on 16 vCPUs (AMD EPYC, Intel Xeon)."]}